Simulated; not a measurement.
{"formula": "C10H6B2N4F4", "space_group": "C2/m", "property": "band gap", "method": {"name": "HSE06, without phonons or spin–orbit coupling, but for the values that name the coupling", "program": "dft", "known_error": "In our tests on crystals of molecules or rare-gas atoms, HSE06's gap was 2 to 4.6 eV narrower than our G₀W₀'s and 3.8 narrower than one measured band gap, though 0.3 above one edge of absorption."}, "notes": ["HSE06's band edges were sought on its k-mesh, at points where the ground state's bands lie at or near their edges, and where its own levels pointed to a narrower gap. So a place that symmetry doesn't fix is usually taken from those bands, and is only rough.", "Coordinates of k are in the reciprocal axes of the conventional cell."], "values": {"band_gap_eV": 4.84, "gap_type": "indirect", "valence_top_at": "zone-boundary point k = (0.5, 0.5, 0)", "conduction_bottom_at": "zone-boundary point k = (1, 0, 0)", "least_direct_gap_eV": 4.89, "least_direct_gap_at": "near k = (0.58, 0, −0.06)", "band_gap_with_spin_orbit_eV": 4.84}, "structure": {"cell": {"a": 10.778, "b": 9.413, "c": 5.331, "beta": 103.02}, "sites": [["C", "4i", 0.1397, 0, 0.7063], ["C", "4i", 0.2114, 0, 0.5624], ["C", "4i", 0.2952, 0, 0.3944], ["C", "8j", 0.1533, 0.3824, 0.7062], ["H", "4i", 0.0739, 0, 0.8284], ["H", "8j", 0.1666, 0.2704, 0.6791], ["B", "4g", 0, 0.3304, 0], ["N", "8j", 0.0768, 0.428, 0.8541], ["F", "8j", 0.0825, 0.246, 0.1736]], "relaxed_in": "r²SCAN+rVV10", "starting_structure": "a measured one from the Crystallography Open Database"}, "ground_state": {"method": "r²SCAN+rVV10", "program": "dft", "energy_above_hull_meV_per_atom": 389, "band_gap_eV": 3.98, "magnetic_order": "none"}, "notes_on_the_results": {"notes": ["Spin–orbit coupling doesn't change the gap in r²SCAN on this structure, and so is taken not to change HSE06's.", "The remaining notes are on the crystal's structure and ground state.", "Its volume ends 6% smaller than in the measured structure from which it began. The calculation leaves out thermal and zero-point expansion."]}, "run_times": {"this_property": ["HSE06 single point with band energies (26 atoms, 24 k-points, bands at 5 k-points): 17 s on 16 vCPUs (AMD EPYC).", "r²SCAN single point (26 atoms, 40 k-points): 8 s on 4 vCPUs (AMD EPYC).", "r²SCAN single point (26 atoms, 144 k-points): 12 s on 16 vCPUs (AMD EPYC).", "r²SCAN single point with band energies, 2 runs (26 atoms, 40 k-points): 7 s (bands at 43 k-points) and 10 s (bands at 84 k-points) on 16 vCPUs (AMD EPYC).", "r²SCAN single point with band energies (26 atoms, 40 k-points, bands at 15 k-points): 11 s on 4 vCPUs (AMD EPYC).", "r²SCAN+SOC single point with band energies (26 atoms, 40 k-points, with a search for the band edges over many further k-points): 8 s on 16 vCPUs (AMD EPYC).", "Together these used 16 vCPU-minutes.", "Of these, the runs added for a study of the band edges with spin–orbit coupling (methods run: r²SCAN, r²SCAN+SOC) used 11 vCPU-minutes.", "A calculation may also rest on runs that weren't added for it."]}}